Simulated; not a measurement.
{"formula": "Mo2SeS3", "space_group": "P3m1", "property": "point defect", "of": {"defect": "interstitial H"}, "method": {"name": "HSE06 supercell at one k-point, with the atoms held where r²SCAN+rVV10 left them after a search in PBEsol, and corrected for its size", "program": "VASP 6.6.1, with our DFT code for the band gap and the permittivities, and pydefect 0.10.1 for the correction", "known_error": "Hydrogen's levels were 0.09 eV from measured ones on average in eight semiconductors."}, "notes": ["Charges from +1 to −1 were calculated, in a supercell of 54 atoms whose images lie 9.6 Å apart. There, at one mean-value k-point, away from Γ, VASP relaxed 13 defect structures with PBEsol, and then, with r²SCAN+rVV10, the best at each charge that the defect held. A relaxation stops, often at its first step in the second functional, once it is predicted to gain under 4 meV more in the first or 8 meV in the second, and that gain is counted. One that runs out of steps may have up to 50 meV left. The size correction (after Kumagai and Oba) uses a static permittivity of 6.1 to 15.4 by axis.", "Only its likeliest places were calculated, so a lower one may have been missed. Only the nearest neighbours are listed, so longer bonds may be left out.", "A shallow level's depth isn't the hybrid's own, since the model takes its mass and permittivity from the study in r²SCAN."], "caution": "Some of these results are doubtful; see the notes after them.", "values": {"host_band_gap_eV": 1.17, "stable_charges": [1, 0], "transition_levels": [{"charges": "+1/0", "above_valence_band_eV": 1.1, "below_conduction_band_eV": 0.07, "kind": "shallow donor"}]}, "structure": {"cell": {"a": 3.205, "c": 12.595}, "sites": [["Mo", "1a", 0, 0, 0], ["Mo", "1b", "1/3", "2/3", 0.4899], ["Se", "1a", 0, 0, 0.6252], ["S", "1a", 0, 0, 0.3682], ["S", "1b", "1/3", "2/3", 0.1228], ["S", "1b", "1/3", "2/3", 0.8773]], "relaxed_in": "r²SCAN+rVV10", "starting_structure": "a calculated one from the Materials Project"}, "ground_state": {"method": "r²SCAN+rVV10", "program": "our DFT code", "energy_above_hull_meV_per_atom": 7, "magnetic_order": "none"}, "notes_on_the_results": {"notes": ["VASP then ran HSE06 on four of the defect's structures and on the perfect cell, with the atoms held. Those are the states that were stable in r²SCAN or might become so, and the hybrid hasn't tested any other charge. The valence-band top is the perfect cell's highest level, moved by r²SCAN's step from its k-point to the true top, and the gap of 1.2 eV is HSE06's by our DFT code.", "As the Fermi level rises through the gap, the defect's charge goes from +1 to 0. (+1/0) is shallow: no deeper state of its electron was found, and a hydrogen-like model with a calculated band mass of 0.65 free-electron masses binds it by roughly 0.069 eV. No negative state was found to be stable in the gap (though the crossing (+1/−1) lies only 0.24 eV inside the conduction band).", "Counting from the valence-band top, the study from r²SCAN+rVV10's energies, in the same gap, has (+1/0) shallow, about 0.069 eV from the conduction-band bottom by a hydrogen-like model.", "At a charge of +1, it has 1 S at 1.38 Å.", "These further numbers aren't settled. Another state at a charge of 0 isn't counted, since some of the charge is in a band. If it is counted, then by HSE06's own states, at +1, 0 and −1, (+1/0) lies 0.30 eV inside the conduction band. The energy of so spread an electron depends on the cell. At its one k-point, the perfect crystal's lowest empty level lies 0.50 eV above the conduction-band bottom, and the electron gains up to 0.13 eV by exchange with itself.", "The remaining notes are on the crystal's structure and ground state.", "An estimate puts this formula's other structure higher. It rests on a stored DFT result in our DFT code's r²SCAN, shifted by a fit to the scale of our DFT code's r²SCAN+rVV10. Only the shift depends on a structure that a learned potential relaxed.", "At its size, the gap in r²SCAN+rVV10 is typically 20 to 40% too narrow, by our tests, and can be under half the real one."]}, "run_times": {"this_property": ["Our DFT code, r²SCAN single point, 2 runs (6 atoms): 5 s (98 k-points) and 9 s (432 k-points) on 4 vCPUs (Intel Xeon).", "Our DFT code, r²SCAN single point with band energies, 3 runs (6 atoms, 225 k-points): from 6 s (bands at 4 k-points) to 17 s (bands at 179 k-points) on 4 vCPUs, summing to 31 s.", "Our DFT code, HSE06 single point with band energies (6 atoms, 225 k-points, bands at 2 k-points): 55 s on 16 vCPUs (AMD EPYC).", "Our DFT code, HSE06 single point (6 atoms, 225 k-points): 40 s on 16 vCPUs (AMD EPYC).", "Our DFT code, r²SCAN DFPT Γ-point phonons, permittivity and Born charges with their ground state (6 atoms, 225 k-points, 225-point k-mesh for the density and further k-points of its own for the field's response): 19 s on 16 vCPUs (AMD EPYC).", "pydefect, finite-size charge corrections, 15 runs: 2 to 3 s each on 4 vCPUs (AMD EPYC), summing to 40 s.", "Its runs, timed or not, include those on the perfect crystal, and the semilocal search for the defect's structures."]}}